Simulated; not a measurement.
{"subject": "Diffusion of one V adatom on diamond(111), with one H on each top C atom", "series": ["Adatoms on diamond(111), with one H on each top C atom, in which the adatom changes"], "substrate": "The cell has C₉₆H₃₂ and one adatom, in 10.06 × 10.06 Å at 120°, and is 22.3 Å high. The slab was cut from the bulk crystal, with 3 bilayers and an H-capped back. The lowest bilayer and its H are held. Its lattice constants are r²SCAN+rVV10's. The clean slab was relaxed in each semilocal method, also from one random shake, which found nothing lower by over 0.02 eV.", "method": {"r²SCAN+rVV10": "Plane-wave PAW in the DFT code, with a cutoff of 510 eV (the middle of a smooth one), 2 × 2 k-points centred on Γ, Gaussian smearing of 0.01 eV extrapolated to zero, and a dipole correction. Spin is collinear, with a free moment. Each site and saddle is converged to 0.03 eV/Å on DFT's own forces, and each saddle's DFT curvature along its path is negative or nearly zero, unless a doubt says otherwise. Forces had an SCF tolerance of 1e-6 eV an atom, which is looser than the default. Each energy had the default, and the program's search for lower electronic states.", "rev-vdW-DF2": "Converged in the same way in the same cell, with a cutoff of 510 eV. Its points began at r²SCAN+rVV10's, and it had no search of its own for other sites or paths.", "PBEsol": "Converged in the same way in the same cell, with a cutoff of 510 eV. r²SCAN+rVV10's points didn't give its barriers, so it had a search of its own, from those paths.", "HSE06+D3(BJ)": "Single points on r²SCAN+rVV10's structures, at 510 eV, with the search for lower electronic states. D3 has its published weights, under which its coefficients can jump along a path, so the barriers are HSE06's without it. Only each route's highest saddle was repeated.", "search": "The learned potential PET-OMat-S v1.0.0 and then PET-MAD-S v1.6.0, corrected to this case's 56 r²SCAN+rVV10 points, proposed the structures. From 6 unlike places it found 2 sites and traced 2 paths between sites. Exchange with the surface's atoms isn't covered. Every energy here is DFT's, but which sites a saddle joins, and the stability of each point in other directions, rest on that corrected potential. Two uncorrected potentials also relaxed starts on and between the surface's caps. DFT tried 4 proposals of theirs, which gave no site under the lowest until then. Routes that stop at a minimum beneath the surface weren't sought.", "left_out": "The energies have no zero-point or thermal part, and no spin–orbit coupling. The cell is neutral, and the surface has no defects but those named."}, "known_errors": ["Against 87 measured barriers on flat faces, mostly of metals, r²SCAN+rVV10's median error is 26% (0.08 eV), more often too high than too low, which misses our mark of 20%. Between cases that share an adatom or a substrate and differ by over 0.1 eV, it has the right order in 169 of 186 pairs, with a mean error of 47% of the mean difference. The measurements have errors too, and those of different laboratories sometimes differ severalfold. Only 9 of them aren't on metals (Ge(001), Si(001), TiO2(110), graphene), and there the median error is 31% (0.09 eV), or 26% in PBEsol.", "Against 26 measured adsorption energies of metal atoms, nearly all on metals, r²SCAN+rVV10's median error is 26% (0.53 eV; always guessing the measured median gives 15%), and it binds too strongly in 21. That misses our mark of 10%.", "A harder search from other starts, begun on another potential, was made for 19 random cases of this sort (4 slower ones, on the less symmetric faces above all, had not ended, and may do worse). It changed 1 of 18 barriers by over 0.03 eV (+0.12 eV), and 3 more had a value in only one of the searches. Rearranged structures are only met by chance, and it met one over 0.1 eV below the usual search's lowest in 4 of those cases. In one its lowest site was 0.1 eV (3%) lower.", "Thicker or wider slabs of this sort weren't tried with an adatom."], "meanings": "An adsorption energy is from the clean slab and the free atom, and is negative where the atom binds. A barrier for hopping is the highest saddle on the lowest route that was found from the adatom's lowest site to a copy of it, less that site's energy. A structure counts as rearranged, and not as a site, if an atom of the slab has left its place, or if the adatom lies over 2 Å below where it would touch the slab from above (by covalent radii). Hydrogen isn't counted in that height, and at a site the hydrogens may have turned, and one may have left its atom, by up to 4.2 Å.", "doubts": ["Some of these results are doubtful; see the notes after them."], "energies_eV": {"adsorption energy at the search's lowest site": {"PBEsol": -0.811}, "adsorption energy in a structure with a surface bond to H opened": {"r²SCAN+rVV10": -0.644, "rev-vdW-DF2": -0.677, "PBEsol": -0.721}}, "not_found": ["The barrier for hopping in the easiest direction isn't given in PBEsol, as PBEsol's lowest route runs below the site from which it starts, by 0.36 eV on the corrected potential (though DFT converged no well as deep), so the atom may be trapped on the way. That route's top lies 0.58 eV above the site.", "The barrier for hopping in the easiest direction isn't given in r²SCAN+rVV10, as its search traced no route from its lowest known site. ", "The barrier for hopping in the easiest direction isn't given in rev-vdW-DF2, as its search traced no route from its lowest known site. ", "HSE06 has no barrier for hopping in the easiest direction, as it puts the saddle's structure 0.001 eV below the site's.", "The adsorption energy isn't given in r²SCAN+rVV10, as a site from another search is lower.", "The adsorption energy isn't given in rev-vdW-DF2 and HSE06+D3(BJ), as it only repeated a site that isn't r²SCAN+rVV10's lowest."], "agreement_between_methods": ["The adsorption energy in a structure with a surface bond to H opened spans 0.077 eV among these 3 methods, or 11% of their mean size.", "They agree on the sign of each energy that more than one of them gives."], "sites_and_saddles_in_r²SCAN+rVV10": {"lowest site": {"nearest_neighbours_A": "1 H at 2.30, 1 H at 2.72, 1 H at 2.73, 1 C at 3.34", "height_over_the_clean_slab's_outermost_atom_A": 2.09, "most_displaced_atom_of_the_slab": "H, by 0.03 Å", "adatom's_Bader_charge_e": 0.08, "adatom's_Hirshfeld_moment_muB": 4.69, "cell's_moment_muB": 5.0, "highest_filled_and_lowest_empty_level_at_the_sampled_k_points_from_the_vacuum_eV": {"r²SCAN+rVV10": [-3.0, -2.17], "HSE06+D3(BJ)": [-3.84, -1.75]}, "atoms_around_the_adatom_A": "V 0.00 0.00 0.00; H 0.01 0.98 -2.09; H -1.24 -1.23 -2.08; H 1.27 -1.23 -2.08; C 0.01 0.95 -3.20; H -2.50 0.95 -2.08; H 2.52 0.95 -2.08; C -1.25 -1.23 -3.19; C 1.27 -1.23 -3.19; C 0.01 -0.51 -3.68; H -1.24 3.12 -2.08; H 1.27 3.12 -2.08; H 0.01 -3.41 -2.08; C -2.50 0.95 -3.19; C 2.53 0.95 -3.19"}, "saddle of the hop, whose barrier isn't given": {"nearest_neighbours_A": "2 H at 2.48, 1 H at 2.87, 1 H at 3.22, 2 C at 3.48", "height_over_the_clean_slab's_outermost_atom_A": 2.12, "most_displaced_atom_of_the_slab": "H, by 0.01 Å", "adatom's_Bader_charge_e": 0.09, "adatom's_Hirshfeld_moment_muB": 4.69, "cell's_moment_muB": 5.0, "highest_filled_and_lowest_empty_level_at_the_sampled_k_points_from_the_vacuum_eV": {"r²SCAN+rVV10": [-3.0, -2.17], "HSE06+D3(BJ)": [-3.84, -1.75]}, "adatom's_rough_share_of_the_motion_along_the_path": 0.97, "atoms_around_the_adatom_A": "V 0.00 0.00 0.00; H -0.85 0.97 -2.12; H 0.42 -1.22 -2.12; H 1.67 0.96 -2.12; H -2.09 -1.21 -2.12; C -0.84 0.97 -3.24; C 0.42 -1.21 -3.24; C 1.67 0.97 -3.23; H 0.42 3.14 -2.12; H 2.93 -1.21 -2.12; C -0.84 -0.49 -3.72; C -2.10 -1.21 -3.23; H -3.35 0.97 -2.12; H -0.84 -3.39 -2.12; C 0.42 1.69 -3.72; C 1.68 -0.49 -3.72"}, "structure with a surface bond to H opened": {"found": "Apart from the search, by a relaxation that began with the atom inside such a bond. Here one C–H bond has gone from 1.10 to 3.27 Å, with that H 1.72 Å from the adatom. Any other method relaxed this structure.", "nearest_neighbours_A": "1 H at 1.72, 1 C at 2.10", "height_over_the_clean_slab's_outermost_atom_A": 0.89, "most_displaced_atom_of_the_slab": "H, by 2.27 Å, with its neighbours 1 V at 1.72 Å", "adatom's_Hirshfeld_moment_muB": 2.84, "atoms_around_the_adatom_A": "V 0.00 0.00 0.00; H 0.31 1.25 1.14; C 0.65 0.30 -1.97; H -1.92 0.30 -0.87; H -0.62 -1.93 -0.88; H -0.60 2.48 -0.89; C -1.85 0.30 -2.00; C -0.59 1.02 -2.49; C 0.66 -1.15 -2.48; C -0.60 -1.88 -2.00; H 1.92 -1.88 -0.89; C -0.60 2.48 -2.00; H 1.91 2.48 -0.88; C 1.91 1.02 -2.46; H 3.17 0.30 -0.88; C -1.86 -1.16 -2.48; C 1.91 -1.88 -2.00; C 1.91 2.48 -1.98; H -3.12 -1.88 -0.89; C 3.17 0.30 -1.99; H -3.11 2.48 -0.89; C 0.66 3.20 -2.48; C -3.12 1.03 -2.48; C -3.12 -1.88 -1.99; C 3.17 -1.15 -2.48"}}, "in_the_other_searches": {"PBEsol": {"lowest site": {"nearest_neighbours_A": "1 H at 1.71, 1 H at 1.96, 1 C at 2.08, 1 H at 2.10, 1 C at 2.44", "size_of_the_adatom's_moment_muB": 2.71}, "saddle of the easiest hop": {"nearest_neighbours_A": "2 H at 2.41, 1 H at 2.65, 1 H at 3.30, 2 C at 3.41, 1 C at 3.58", "size_of_the_adatom's_moment_muB": 4.63}}}, "clean_surface": {"band_edges_on_a_Γ_centred_3x3_mesh_from_the_vacuum_eV": {"r²SCAN+rVV10": [-3.81, -0.71], "HSE06+D3(BJ)": [-4.24, -0.72]}, "the_same_at_the_k_points_of_the_adatom's_runs,_which_can_miss_the_edges": {"r²SCAN+rVV10": [-3.81, -0.7], "HSE06+D3(BJ)": [-4.24, -0.72]}}, "free_atom": {"moment_muB": {"r²SCAN+rVV10": 5.0, "rev-vdW-DF2": 5.0, "PBEsol": 5.0, "HSE06+D3(BJ)": 5.0}, "has_fractional_occupations_in": ["rev-vdW-DF2", "PBEsol"], "note": "Each is that method's lowest state, while the real atom has 3 unpaired electrons (by ASE's table)."}, "notes_on_the_results": {"doubts": ["The search's lowest site opens no bond of the surface's caps. A separate start, with the atom inside one of the surface's bonds to H, ended with one C–H bond open, 0.32 eV lower in r²SCAN+rVV10. So any barriers are those of a metastable adatom (though in PBEsol the search's site stays the lower), and the barrier to that reaction wasn't calculated.", "The search in PBEsol ended with a site or path that DFT hadn't converged and that might change a barrier.", "r²SCAN+rVV10 converged on a lower minimum than the one given, which the search's last paths don't include, so it may have missed a lower site.", "The search met a structure in which the atom has gone beneath the surface, or displaced or reacted with its atoms, and which is 0.05 eV lower in PBEsol. So any barriers are those of a metastable adatom, and the barrier to that structure, which wasn't calculated, may be lower.", "In PBEsol the spin differs between a site and its saddle. The barrier assumes that it changes freely, and a crossing of the two states elsewhere on the path could lie higher.", "The methods give the adatom unlike spins at its lowest site, with 4.7 μB in r²SCAN+rVV10, 4.7 μB in rev-vdW-DF2, 2.7 μB in PBEsol and 4.7 μB in HSE06+D3(BJ)."]}, "run_times": ["r²SCAN+rVV10 relaxation of a clean slab (128 atoms): 45 s on 16 vCPUs (AMD EPYC).", "search for sites and paths on the learned potential PET-OMat-S v1.0.0 (129 atoms): 137 s on 16 vCPUs (AMD EPYC).", "r²SCAN+rVV10 single points that steer the search in the DFT code, 9 runs (129 atoms): 13 to 32 s each on one H100.", "search for sites and paths on the learned potential PET-OMat-S v1.0.0, corrected to the DFT points so far, 3 runs (129 atoms): 343 to 1,829 s each on 16 vCPUs (AMD EPYC, Intel Xeon).", "r²SCAN+rVV10 points that settle a minimum, and its search for lower states, in the DFT code, 5 runs (129 atoms): 37 to 258 s each on one H100.", "r²SCAN+rVV10 points that settle a saddle, and its search for lower states, in the DFT code, 2 runs (129 atoms): 346 to 462 s each on one H100.", "search for sites and paths on the learned potential PET-MAD-S v1.6.0, corrected to the DFT points so far, 13 runs (129 atoms): 151 to 16,441 s each on 16 vCPUs (AMD EPYC, Intel Xeon).", "search for sites between the caps, on the learned potential PET-OMat-S v1.0.0 (129 atoms): 161 s on 16 vCPUs (AMD EPYC).", "search for sites between the caps, on the learned potential PET-MAD-S v1.6.0 (129 atoms): 83 s on 16 vCPUs (AMD EPYC).", "r²SCAN+rVV10 single point of a clean slab, with the search for lower states, in the DFT code (128 atoms): 45 s on 16 vCPUs (AMD EPYC).", "r²SCAN+rVV10 states of a free atom in the DFT code (1 atoms): 96 s on 8 vCPUs (AMD EPYC).", "r²SCAN+rVV10 single point of a clean slab, for its band edges, in the DFT code (128 atoms): 9 s on one H200.", "rev-vdW-DF2 relaxation of a clean slab, 2 runs (128 atoms): 20 to 63 s each on 16 vCPUs (AMD EPYC).", "rev-vdW-DF2 points that settle a minimum, and its search for lower states, in the DFT code, 4 runs (129 atoms): 37 to 46 s each on one H100.", "PBEsol relaxation of a clean slab, 2 runs (128 atoms): 10 to 36 s each on 16 vCPUs (AMD EPYC).", "PBEsol points that settle a minimum, and its search for lower states, in the DFT code, 8 runs (129 atoms): 35 to 87 s each on one H100.", "r²SCAN+rVV10 single points for the adatom's vibrations in the DFT code, 2 runs (129 atoms): 25 to 39 s each on one H100.", "rev-vdW-DF2 single point of a clean slab, with the search for lower states, in the DFT code (128 atoms): 54 s on 16 vCPUs (AMD EPYC).", "rev-vdW-DF2 states of a free atom in the DFT code (1 atoms): 82 s on 8 vCPUs (AMD EPYC).", "rev-vdW-DF2 points that settle a saddle, and its search for lower states, in the DFT code (129 atoms): 50 s on one H100.", "PBEsol single point of a clean slab, with the search for lower states, in the DFT code (128 atoms): 37 s on 16 vCPUs (AMD EPYC).", "PBEsol states of a free atom in the DFT code (1 atoms): 27 s on 8 vCPUs (AMD EPYC).", "PBEsol points that settle a saddle, and its search for lower states, in the DFT code, 14 runs (129 atoms): 43 to 374 s each on one H100.", "PBEsol single points that steer the search in the DFT code, 11 runs (129 atoms): 11 to 28 s each on one H100.", "HSE06+D3(BJ) single point of a clean slab, with the search for lower states, in the DFT code (128 atoms): 29 s on one H200.", "HSE06+D3(BJ) states of a free atom in the DFT code (1 atoms): 191 s on 8 vCPUs (Intel Xeon).", "HSE06+D3(BJ) single point of a clean slab, for its band edges, in the DFT code (128 atoms): 12 s on one H200.", "HSE06+D3(BJ) single points, with the search for lower states, in the DFT code (129 atoms): 146 s on one H100."]}